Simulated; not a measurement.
{"formula": "Sr6IrZn", "space_group": "C2/m", "property": "plasma frequency and Fermi velocity", "method": {"name": "r²SCAN+rVV10", "program": "The DFT code and BoltzTraP2 26.3.1", "known_error": "In our tests on 28 metals, its plasma frequencies missed the measured ones by 13% in the median and were mostly too high, most of all in the magnets Fe and FeSn, at 1.7 and 2.6 times the measured."}, "notes": ["BoltzTraP2 interpolated the bands from 464 irreducible k-points. The sums over the Fermi surface are at 300 K, without spin–orbit coupling. The plasma frequency is Drude's, unscreened. All electrons are taken to have one mean free path λ, which isn't calculated. Correlations that make electrons heavier are left out."], "values": {"plasma_frequency_eV": 2.45, "rms_fermi_velocity_1e5_m_per_s": 3.85, "resistivity_times_mean_free_path_1e-16_ohm_m2": 33.5, "lowest_plasma_frequency_eV": 2.39, "highest_plasma_frequency_eV": 2.55, "resistivity_times_mean_free_path_along_best_axis_1e-16_ohm_m2": 30.5, "resistivity_times_mean_free_path_along_worst_axis_1e-16_ohm_m2": 35.2}, "structure": {"cell": {"a": 7.578, "b": 12.936, "c": 7.52, "beta": 106.99}, "sites": [["Sr", "4i", 0.249, 0, 0.7702], ["Sr", "8j", 0.2224, 0.1593, 0.2402], ["Ir", "2a", 0, 0, 0], ["Zn", "2d", 0, 0.5, 0.5]], "relaxed_in": "r²SCAN+rVV10", "starting_structure": "a calculated one from the Alexandria database"}, "ground_state": {"method": "r²SCAN+rVV10", "program": "dft", "energy_above_hull_meV_per_atom": 71, "magnetic_order": "none"}, "notes_on_the_results": {"notes": ["The plasma frequency is 2.55 eV at 3° from the normal to the ab plane, 2.41 at 3° from a and 2.39 along b, with a root mean square of 2.45. On their own k-mesh, these sums have 0.68 states per eV and atom at the Fermi level.", "The resistivity times λ is 30.5 × 10⁻¹⁶ Ω m² at 19° from the normal to the ab plane and 35.2 across that direction, with a harmonic mean of 33.5."]}, "run_times": {"this_property": ["r²SCAN+rVV10 single point with band energies, 5 runs (8 atoms, 135 k-points): from 13 s (bands at 67 k-points) to 20 s (bands at 464 k-points) on 16 vCPUs (AMD EPYC), summing to 85 s.", "BoltzTraP2, band interpolation and Boltzmann transport, 3 runs (8 atoms, 6 bands): from 2 s (67 irreducible k-points) to 3 s (464 irreducible k-points) on 4 vCPUs (AMD EPYC), summing to 7 s.", "Together these used 23 vCPU-minutes."]}}